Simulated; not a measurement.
{"formula": "FeHPO4", "space_group": "Pnma", "property": "relaxed structure and formation energy", "method": {"name": "r²SCAN+U (U = 2.5 eV on Fe)", "program": "dft", "known_error": "On oxides and halides with a U in our tests, it missed measured formation enthalpies by 0.03 eV per atom and volumes by 1% on average. Its competing phases and elements may have used any of our builds. Put on one zero, their energies agreed within 0.13 meV per atom in nine of ten, but about one magnetic run in fifty ended in another state."}, "notes": ["The hull is built from a list of measured and predicted phases of these elements, in the same method. Most of those were relaxed by a learned potential and then loosely by DFT, which in a few left the potential's cell as it was.", "The energies of the metals with a U, and of O₂, F₂ and Cl₂, each have a shift that is fitted to measured formation enthalpies.", "A label such as O1 counts that element's sites, in the structure's order.", "The formation energy is relative to Fe's fitted energy, H₂ molecules, black P (measured enthalpies usually start from red P or else from white P, which lies higher) and O₂'s fitted energy.", "Our list of phases has no other structure of this formula, so none was compared.", "In our tests on oxides, the gap in r²SCAN with a U missed measured ones by 0.5 eV on average, and was about as often too wide as too narrow.", "r²SCAN+U can choose the wrong magnetic order, or give one to a crystal that really has none."], "caution": "Some of these results are doubtful; see the notes after them.", "values": {"formation_energy_eV_per_atom": -1.938, "energy_above_hull_meV_per_atom": 57, "band_gap_eV": 3.51, "gap_is_direct": true, "least_direct_gap_eV": 3.51, "density_g_per_cm3": 3.46, "volume_Å3_per_atom": 10.41, "magnetic_order": "antiferromagnetic", "kind_of_order_is_decided_in_this_method": true, "net_moment_μB_per_formula_unit": 0.0, "dimensions_of_bonding": 3, "is_polar": false, "nearest_neighbours_Å": {"H–O": 1.21, "P–O": 1.5, "Fe–O": 1.91}, "neighbours": {"Fe": "4 O (1 at 1.91, 1 at 1.94 and 2 at 2.19 Å, the nearest two 161° apart) [FeO₄, with angles of 95, 96, 107 and 161°; 2 more O at 2.84 Å]", "H": "2 O at 1.21 Å (180° apart)", "P": "4 O (1 at 1.50, 1 at 1.52 and 2 at 1.57 Å)", "O1": "1 P at 1.52 Å and 1 Fe at 1.94 Å (P–O–Fe 129°)", "O2": "1 P at 1.50 Å and 1 Fe at 1.91 Å (P–O–Fe 164°)", "O3": "1 H at 1.21 Å, 1 P at 1.57 Å and 1 Fe at 2.19 Å (P–O–Fe 122°)"}, "lowest_mixture_of_other_formulas": [{"formula": "Fe2P2O7·2H2O", "space_group": "P2_1/c", "share_of_atoms": 0.607, "formation_energy_eV_per_atom": -1.842, "structure_is_from": "the Materials Project"}, {"formula": "Fe2P2O7", "space_group": "P2_1/c", "share_of_atoms": 0.393, "formation_energy_eV_per_atom": -2.231, "structure_is_from": "the Materials Project"}], "energy_above_that_mixture_meV_per_atom": 57}, "structure": {"cell": {"a": 9.463, "b": 6.039, "c": 5.101}, "sites": [["Fe", "4c", 0.2015, 0.25, 0.3092], ["H", "4a", 0, 0, 0], ["P", "4c", 0.4396, 0.25, 0.8158], ["O", "4c", 0.098, 0.25, 0.6376], ["O", "4c", 0.3541, 0.25, 0.0633], ["O", "8d", 0.0981, 0.5421, 0.1433]], "relaxed_in": "r²SCAN+U (U = 2.5 eV on Fe)", "before_relaxation": {"source": "a calculated one from the Open Quantum Materials Database", "space_group": "Pnma", "cell": {"a": 9.272, "b": 5.91, "c": 4.914}, "sites": [["Fe", "4c", 0.2176, 0.25, 0.3409], ["H", "4a", 0, 0, 0], ["P", "4c", 0.4435, 0.25, 0.8144], ["O", "4c", 0.1075, 0.25, 0.6765], ["O", "4c", 0.3749, 0.25, 0.0903], ["O", "8d", 0.1054, 0.5378, 0.1409]]}}, "notes_on_the_results": {"notes": ["DFT reaches this structure both by itself and after a learned potential has taken the relaxation's first steps. No distortion of lower symmetry was looked for, except any that an order of spins or orbitals brings, so the crystal may be unstable against one.", "Through its 4 O, Fe shares corners with 4 P. Through its 4 O, P shares corners with 4 Fe.", "Occupations of the d shells' natural orbitals, out of 1 for each spin, with U = 2.5 eV on Fe: Fe, majority 1.00 × 4, 0.98 and minority 0.99, 0.12, 0.05, 0.04 × 2.", "The electrons with a U may settle in several states, and this is the lowest that a search found in this cell.", "The band gap is direct, at Γ. The valence bands are as high at a point near k = (0, 0.27, 0), to within 0.01 eV. Here k is in the reciprocal axes of the conventional cell."]}, "run_times": {"relaxation_and_ground_state": ["The learned potential PET-OMat, first guess at the structure, which DFT may not use (28 atoms): 11 s on 4 vCPUs (AMD EPYC).", "r²SCAN+U single point, 12 runs (28 atoms): from 5 s (36 k-points, light settings) to 18 s (36 k-points, spin-polarised) on 4 vCPUs (AMD EPYC), summing to 2.4 min.", "r²SCAN+U single point, 14 runs (spin-polarised): from 7 s (28 atoms, 36 k-points, light settings) to 35 s (28 atoms, 120 k-points) on 16 vCPUs, summing to 2.9 min.", "r²SCAN+U search for the lowest filling of the orbitals, 3 runs (28 atoms, spin-polarised, light settings): from 13 s to 67 s (both of those: 12 k-points) on 4 vCPUs (AMD EPYC), summing to 2.0 min.", "r²SCAN+U relaxation, 2 runs (28 atoms, spin-polarised): 12 s (36 k-points, 8 steps) and 22 s (24 k-points, 6 steps) on 16 vCPUs.", "r²SCAN+U single point with band energies, 2 runs (28 atoms, 120 k-points, spin-polarised): 36 s (bands at 73 k-points) and 37 s (bands at 11 k-points) on 16 vCPUs.", "Together these used 93 vCPU-minutes."]}}